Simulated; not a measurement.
{"series": "dissociative adsorption, as the site's atoms change (reaction: SiH₃CH₃(g) → SiH₂CH₃* + H*; crystal: Si₀.₅Ge₀.₅; face: (001)-2×1; cover of the other sites: none; site: the two atoms of one dimer; strain: that of growth on Si)", "what_changes": "the site's atoms", "about": "These values are gathered from the members' own records, and the series may have further members that aren't given here. A pair of members is compared in the methods that have both. The methods disagree on it if two put it in opposite orders, each by more than any stated margin, and it's otherwise too close to tell if one is within that margin. Signs are counted likewise. A percentage is null where the mean size is within the margin. Agreement between methods doesn't show that they're right.", "quantities": [{"quantity": "the barrier from the lowest earlier minimum on the surface to the saddle, in eV", "methods_and_checks": ["Plane-wave PAW DFT on slabs in the DFT code, with no zero-point terms. A learned potential proposed the structures, r²SCAN+rVV10 converged them, and any other method is a single point on those. This sort of step missed our check against measurements. Against 3 measured activation energies of hydrides' and HCl's sticking on Si(001) and Ge(001), with zero-point terms added and the lowest of our mechanisms for each, r²SCAN+rVV10 was off by 0.33 eV on average (98% of their mean size), and too low in each. On the same structures the error was 0.26 eV (77%) in HSE06-D3(BJ), 0.21 eV (62%) in rev-vdW-DF2, 0.19 eV (57%) in RPBE. An apparent activation energy of sticking is only a rough measure of the saddle's energy from the gas. RPBE has no dispersion term, so can put a state that dispersion binds, as it does a large adsorbed molecule, far too high. The methods' agreement is therefore also counted without it."], "members": [{"member": "at the two atoms of one dimer (bare Ge and bare Ge)", "r²SCAN+rVV10": 0.64, "HSE06-D3(BJ)": 0.68, "rev-vdW-DF2": 0.68, "RPBE": 0.6}, {"member": "at the two atoms of one dimer (bare Si and bare Ge)", "r²SCAN+rVV10": 0.47, "HSE06-D3(BJ)": 0.51, "rev-vdW-DF2": 0.49, "RPBE": 0.33}, {"member": "at the two atoms of one dimer (bare Si and bare Si)", "r²SCAN+rVV10": 0.3, "HSE06-D3(BJ)": 0.34, "rev-vdW-DF2": 0.38, "RPBE": 0.38}], "agreement": {"margin": 0.03, "all methods but RPBE": {"on_each_member's_sign": {"agree": 3, "disagree": 0}, "on_each_pair's_order": {"agree": 3, "disagree": 0}}, "all methods": {"on_each_member's_sign": {"agree": 3, "disagree": 0}, "on_each_pair's_order": {"agree": 2, "disagree": 1}}, "HSE06-D3(BJ) against r²SCAN+rVV10": {"on_each_member's_sign": {"agree": 3, "disagree": 0}, "on_each_pair's_order": {"agree": 3, "disagree": 0}, "mean_difference": 0.04, "mean_absolute_difference_as_percent_of_the_mean_size": 8.5, "mean_absolute_difference_in_changes_between_members_as_percent_of_their_mean_size": 0.0}, "rev-vdW-DF2 against r²SCAN+rVV10": {"on_each_member's_sign": {"agree": 3, "disagree": 0}, "on_each_pair's_order": {"agree": 3, "disagree": 0}, "mean_difference": 0.0467, "mean_absolute_difference_as_percent_of_the_mean_size": 9.9, "mean_absolute_difference_in_changes_between_members_as_percent_of_their_mean_size": 17.6}, "RPBE against r²SCAN+rVV10": {"on_each_member's_sign": {"agree": 3, "disagree": 0}, "on_each_pair's_order": {"agree": 2, "disagree": 1}, "mean_difference": -0.0333, "mean_absolute_difference_as_percent_of_the_mean_size": 18.4, "mean_absolute_difference_in_changes_between_members_as_percent_of_their_mean_size": 64.7}}}, {"quantity": "the largest rise on the whole way from the reactants to the products, any desorption included, in eV", "methods_and_checks": ["Plane-wave PAW DFT on slabs in the DFT code, with no zero-point terms. A learned potential proposed the structures, r²SCAN+rVV10 converged them, and any other method is a single point on those. This sort of step missed our check against measurements. Against 3 measured activation energies of hydrides' and HCl's sticking on Si(001) and Ge(001), with zero-point terms added and the lowest of our mechanisms for each, r²SCAN+rVV10 was off by 0.33 eV on average (98% of their mean size), and too low in each. On the same structures the error was 0.26 eV (77%) in HSE06-D3(BJ), 0.21 eV (62%) in rev-vdW-DF2, 0.19 eV (57%) in RPBE. An apparent activation energy of sticking is only a rough measure of the saddle's energy from the gas. RPBE has no dispersion term, so can put a state that dispersion binds, as it does a large adsorbed molecule, far too high. The methods' agreement is therefore also counted without it."], "members": [{"member": "at the two atoms of one dimer (bare Ge and bare Ge)", "r²SCAN+rVV10": 0.64, "HSE06-D3(BJ)": 0.68, "rev-vdW-DF2": 0.68, "RPBE": 0.77}, {"member": "at the two atoms of one dimer (bare Si and bare Ge)", "r²SCAN+rVV10": 0.47, "HSE06-D3(BJ)": 0.51, "rev-vdW-DF2": 0.49, "RPBE": 0.43}, {"member": "at the two atoms of one dimer (bare Si and bare Si)", "r²SCAN+rVV10": 0.3, "HSE06-D3(BJ)": 0.34, "rev-vdW-DF2": 0.38, "RPBE": 0.42}], "agreement": {"margin": 0.03, "all methods but RPBE": {"on_each_member's_sign": {"agree": 3, "disagree": 0}, "on_each_pair's_order": {"agree": 3, "disagree": 0}}, "all methods": {"on_each_member's_sign": {"agree": 3, "disagree": 0}, "on_each_pair's_order": {"agree": 2, "disagree": 0, "too_close_to_tell": 1}}, "HSE06-D3(BJ) against r²SCAN+rVV10": {"on_each_member's_sign": {"agree": 3, "disagree": 0}, "on_each_pair's_order": {"agree": 3, "disagree": 0}, "mean_difference": 0.04, "mean_absolute_difference_as_percent_of_the_mean_size": 8.5, "mean_absolute_difference_in_changes_between_members_as_percent_of_their_mean_size": 0.0}, "rev-vdW-DF2 against r²SCAN+rVV10": {"on_each_member's_sign": {"agree": 3, "disagree": 0}, "on_each_pair's_order": {"agree": 3, "disagree": 0}, "mean_difference": 0.0467, "mean_absolute_difference_as_percent_of_the_mean_size": 9.9, "mean_absolute_difference_in_changes_between_members_as_percent_of_their_mean_size": 17.6}, "RPBE against r²SCAN+rVV10": {"on_each_member's_sign": {"agree": 3, "disagree": 0}, "on_each_pair's_order": {"agree": 2, "disagree": 0, "too_close_to_tell": 1}, "mean_difference": 0.07, "mean_absolute_difference_as_percent_of_the_mean_size": 20.6, "mean_absolute_difference_in_changes_between_members_as_percent_of_their_mean_size": 50.0}}}, {"quantity": "the saddle's energy from the gas, in eV", "methods_and_checks": ["Plane-wave PAW DFT on slabs in the DFT code, with no zero-point terms. A learned potential proposed the structures, r²SCAN+rVV10 converged them, and any other method is a single point on those. This sort of step missed our check against measurements. Against 3 measured activation energies of hydrides' and HCl's sticking on Si(001) and Ge(001), with zero-point terms added and the lowest of our mechanisms for each, r²SCAN+rVV10 was off by 0.33 eV on average (98% of their mean size), and too low in each. On the same structures the error was 0.26 eV (77%) in HSE06-D3(BJ), 0.21 eV (62%) in rev-vdW-DF2, 0.19 eV (57%) in RPBE. An apparent activation energy of sticking is only a rough measure of the saddle's energy from the gas. RPBE has no dispersion term, so can put a state that dispersion binds, as it does a large adsorbed molecule, far too high. The methods' agreement is therefore also counted without it."], "members": [{"member": "at the two atoms of one dimer (bare Ge and bare Ge)", "r²SCAN+rVV10": 0.12, "HSE06-D3(BJ)": 0.04, "rev-vdW-DF2": 0.25, "RPBE": 0.77}, {"member": "at the two atoms of one dimer (bare Si and bare Ge)", "r²SCAN+rVV10": -0.2, "HSE06-D3(BJ)": -0.28, "rev-vdW-DF2": -0.08, "RPBE": 0.43}, {"member": "at the two atoms of one dimer (bare Si and bare Si)", "r²SCAN+rVV10": -0.22, "HSE06-D3(BJ)": -0.28, "rev-vdW-DF2": -0.05, "RPBE": 0.42}], "agreement": {"margin": 0.03, "all methods but RPBE": {"on_each_member's_sign": {"agree": 3, "disagree": 0}, "on_each_pair's_order": {"agree": 2, "disagree": 0, "too_close_to_tell": 1}}, "all methods": {"on_each_member's_sign": {"agree": 1, "disagree": 2}, "on_each_pair's_order": {"agree": 2, "disagree": 0, "too_close_to_tell": 1}}, "HSE06-D3(BJ) against r²SCAN+rVV10": {"on_each_member's_sign": {"agree": 3, "disagree": 0}, "on_each_pair's_order": {"agree": 2, "disagree": 0, "too_close_to_tell": 1}, "mean_difference": -0.0733, "mean_absolute_difference_as_percent_of_the_mean_size": 40.7, "mean_absolute_difference_in_changes_between_members_as_percent_of_their_mean_size": 5.9}, "rev-vdW-DF2 against r²SCAN+rVV10": {"on_each_member's_sign": {"agree": 3, "disagree": 0}, "on_each_pair's_order": {"agree": 2, "disagree": 0, "too_close_to_tell": 1}, "mean_difference": 0.14, "mean_absolute_difference_as_percent_of_the_mean_size": 77.8, "mean_absolute_difference_in_changes_between_members_as_percent_of_their_mean_size": 14.7}, "RPBE against r²SCAN+rVV10": {"on_each_member's_sign": {"agree": 1, "disagree": 2}, "on_each_pair's_order": {"agree": 2, "disagree": 0, "too_close_to_tell": 1}, "mean_difference": 0.64, "mean_absolute_difference_as_percent_of_the_mean_size": 355.6, "mean_absolute_difference_in_changes_between_members_as_percent_of_their_mean_size": 5.9}}}, {"quantity": "the adsorption energy, in eV", "methods_and_checks": ["Plane-wave PAW DFT on slabs in the DFT code, with no zero-point terms. A learned potential proposed the structures, r²SCAN+rVV10 converged them, and any other method is a single point on those. This sort of step missed our check against measurements. Against 3 measured activation energies of hydrides' and HCl's sticking on Si(001) and Ge(001), with zero-point terms added and the lowest of our mechanisms for each, r²SCAN+rVV10 was off by 0.33 eV on average (98% of their mean size), and too low in each. On the same structures the error was 0.26 eV (77%) in HSE06-D3(BJ), 0.21 eV (62%) in rev-vdW-DF2, 0.19 eV (57%) in RPBE. An apparent activation energy of sticking is only a rough measure of the saddle's energy from the gas. RPBE has no dispersion term, so can put a state that dispersion binds, as it does a large adsorbed molecule, far too high. The methods' agreement is therefore also counted without it."], "members": [{"member": "at the two atoms of one dimer (bare Ge and bare Ge)", "r²SCAN+rVV10": -0.52, "HSE06-D3(BJ)": -0.64, "rev-vdW-DF2": -0.43, "RPBE": 0.17}, {"member": "at the two atoms of one dimer (bare Si and bare Ge)", "r²SCAN+rVV10": -0.67, "HSE06-D3(BJ)": -0.79, "rev-vdW-DF2": -0.57, "RPBE": 0.1}, {"member": "at the two atoms of one dimer (bare Si and bare Si)", "r²SCAN+rVV10": -0.52, "HSE06-D3(BJ)": -0.62, "rev-vdW-DF2": -0.43, "RPBE": 0.03}], "agreement": {"margin": 0.03, "all methods but RPBE": {"on_each_member's_sign": {"agree": 3, "disagree": 0}, "on_each_pair's_order": {"agree": 2, "disagree": 0, "too_close_to_tell": 1}}, "all methods": {"on_each_member's_sign": {"agree": 0, "disagree": 2, "too_close_to_tell": 1}, "on_each_pair's_order": {"agree": 1, "disagree": 1, "too_close_to_tell": 1}}, "HSE06-D3(BJ) against r²SCAN+rVV10": {"on_each_member's_sign": {"agree": 3, "disagree": 0}, "on_each_pair's_order": {"agree": 2, "disagree": 0, "too_close_to_tell": 1}, "mean_difference": -0.113, "mean_absolute_difference_as_percent_of_the_mean_size": 19.9, "mean_absolute_difference_in_changes_between_members_as_percent_of_their_mean_size": 13.3}, "rev-vdW-DF2 against r²SCAN+rVV10": {"on_each_member's_sign": {"agree": 3, "disagree": 0}, "on_each_pair's_order": {"agree": 2, "disagree": 0, "too_close_to_tell": 1}, "mean_difference": 0.0933, "mean_absolute_difference_as_percent_of_the_mean_size": 16.4, "mean_absolute_difference_in_changes_between_members_as_percent_of_their_mean_size": 6.7}, "RPBE against r²SCAN+rVV10": {"on_each_member's_sign": {"agree": 0, "disagree": 2, "too_close_to_tell": 1}, "on_each_pair's_order": {"agree": 1, "disagree": 1, "too_close_to_tell": 1}, "mean_difference": 0.67, "mean_absolute_difference_as_percent_of_the_mean_size": 117.5, "mean_absolute_difference_in_changes_between_members_as_percent_of_their_mean_size": 146.7}}}, {"quantity": "the reaction energy, in eV", "methods_and_checks": ["Plane-wave PAW DFT on slabs in the DFT code, with no zero-point terms. A learned potential proposed the structures, r²SCAN+rVV10 converged them, and any other method is a single point on those. This sort of step missed our check against measurements. Against 3 measured activation energies of hydrides' and HCl's sticking on Si(001) and Ge(001), with zero-point terms added and the lowest of our mechanisms for each, r²SCAN+rVV10 was off by 0.33 eV on average (98% of their mean size), and too low in each. On the same structures the error was 0.26 eV (77%) in HSE06-D3(BJ), 0.21 eV (62%) in rev-vdW-DF2, 0.19 eV (57%) in RPBE. An apparent activation energy of sticking is only a rough measure of the saddle's energy from the gas. RPBE has no dispersion term, so can put a state that dispersion binds, as it does a large adsorbed molecule, far too high. The methods' agreement is therefore also counted without it."], "members": [{"member": "at the two atoms of one dimer (bare Ge and bare Ge)", "r²SCAN+rVV10": -1.62, "HSE06-D3(BJ)": -1.7, "rev-vdW-DF2": -1.25, "RPBE": -0.77}, {"member": "at the two atoms of one dimer (bare Si and bare Ge)", "r²SCAN+rVV10": -1.94, "HSE06-D3(BJ)": -2.02, "rev-vdW-DF2": -1.59, "RPBE": -1.13}, {"member": "at the two atoms of one dimer (bare Si and bare Si)", "r²SCAN+rVV10": -2.3, "HSE06-D3(BJ)": -2.37, "rev-vdW-DF2": -2.01, "RPBE": -1.48}], "agreement": {"margin": 0.03, "all methods but RPBE": {"on_each_member's_sign": {"agree": 3, "disagree": 0}, "on_each_pair's_order": {"agree": 3, "disagree": 0}}, "all methods": {"on_each_member's_sign": {"agree": 3, "disagree": 0}, "on_each_pair's_order": {"agree": 3, "disagree": 0}}, "HSE06-D3(BJ) against r²SCAN+rVV10": {"on_each_member's_sign": {"agree": 3, "disagree": 0}, "on_each_pair's_order": {"agree": 3, "disagree": 0}, "mean_difference": -0.0767, "mean_absolute_difference_as_percent_of_the_mean_size": 3.9, "mean_absolute_difference_in_changes_between_members_as_percent_of_their_mean_size": 1.5}, "rev-vdW-DF2 against r²SCAN+rVV10": {"on_each_member's_sign": {"agree": 3, "disagree": 0}, "on_each_pair's_order": {"agree": 3, "disagree": 0}, "mean_difference": 0.337, "mean_absolute_difference_as_percent_of_the_mean_size": 17.2, "mean_absolute_difference_in_changes_between_members_as_percent_of_their_mean_size": 11.8}, "RPBE against r²SCAN+rVV10": {"on_each_member's_sign": {"agree": 3, "disagree": 0}, "on_each_pair's_order": {"agree": 3, "disagree": 0}, "mean_difference": 0.827, "mean_absolute_difference_as_percent_of_the_mean_size": 42.3, "mean_absolute_difference_in_changes_between_members_as_percent_of_their_mean_size": 5.9}}}]}